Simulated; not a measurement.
{"formula": "PrSmO2Cl2", "space_group": "P4mm", "property": "effective masses", "method": {"name": "r²SCAN without spin–orbit coupling or phonons, as the bare bands' conductivity masses, averaged over each edge's carriers at 300 K", "program": "Our DFT code and BoltzTraP2 26.3.1", "known_error": "We have no test with 4f electrons in the core, and in our tests against HSE06 with spin–orbit coupling, r²SCAN's mean masses were 8% off for the electrons of 12 semiconductors and 13% off for the holes of nine, which were mostly too light."}, "notes": ["A carrier's mass is the harmonic mean over directions.", "The distance to the next band is the least at one k-point, among the states within 0.1 eV of the edge.", "Real 4f levels, which are left out, can lie within the gap, and then take the place of a band edge.", "The remaining notes are on the crystal's structure and ground state.", "Pr and Sm are calculated as trivalent, with their 4f electrons held in the core, so those moments and levels are left out. Their PAW files are pslibrary's, regenerated with an added f projector that was set by agreement with VASP.", "Pr's filled 4f level can really lie above the anions' bands, and narrow the gap greatly. Sm's empty 4f level may really lie below the conduction band, and narrow the gap.", "The gap in r²SCAN is usually too narrow, unless a real 4f level lies inside it."], "values": {"electron_mass_mₑ": 0.52, "electron_masses_by_direction_mₑ": {"in the ab plane": 0.46, "along c": 0.73}, "electron_density_of_states_mass_mₑ": 0.53, "effective_density_of_conduction_states_at_300_K_per_cm3": 9.7e+18, "conduction_bottom_at": "Γ", "distance_to_the_next_conduction_band_eV": 0.43, "hole_mass_mₑ": 2.4, "hole_masses_by_direction_mₑ": {"in the ab plane": 1.8, "along c": 7.2}, "hole_density_of_states_mass_mₑ": 12, "effective_density_of_valence_states_at_300_K_per_cm3": 1e+21, "valence_top_at": "Γ", "distance_to_the_next_valence_band_eV": 0.0}, "structure": {"cell": {"a": 4.038, "c": 6.799}, "sites": [["Pr", "1a", 0, 0, 0], ["Sm", "1b", 0.5, 0.5, 0.3468], ["O", "2c", 0.5, 0, 0.1809], ["Cl", "1a", 0, 0, 0.5463], ["Cl", "1b", 0.5, 0.5, 0.8029]], "relaxed_in": "r²SCAN", "starting_structure": "a calculated one from the Open Quantum Materials Database"}, "ground_state": {"method": "r²SCAN", "program": "our DFT code", "energy_above_hull_meV_per_atom": 4, "magnetic_order_without_4f_moments": "none"}, "notes_on_the_results": {"notes": ["Two bands meet at the valence top, to within 5 meV."]}, "run_times": {"this_property": ["Our DFT code, r²SCAN single point with band energies, 7 runs (6 atoms, 96 k-points): from 6 s (bands at 1 k-point) to 24 s (bands at 271 k-points) on 4 vCPUs (Intel Xeon), summing to 96 s.", "BoltzTraP2, band interpolation and Boltzmann transport (6 atoms, 5 bands, 671 irreducible k-points): 28 s on 4 vCPUs (AMD EPYC).", "Together these used 8.3 vCPU-minutes."]}}